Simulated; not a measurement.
{"formula": "Li2MgSi", "space_group": "P-43m", "property": "point defect", "of": {"defect": "Mg on Li's site", "site": ["Li", "3d", 0.5, 0, 0]}, "method": {"name": "HSE06 supercell at one k-point, with the atoms held where r²SCAN left them after a search in PBEsol, and corrected for its size", "program": "VASP 6.6.1, with our DFT code for the band gap and the permittivities, and pydefect 0.10.1 for the correction"}, "notes": ["Only the nearest neighbours are listed, so longer bonds may be left out.", "A shallow level's depth isn't the hybrid's own, since the model takes its mass and permittivity from the study in r²SCAN.", "The remaining notes are on the crystal's structure and ground state.", "A real form can lie above another if it is made at high pressure or temperature. DFT can also misrank two forms, as r²SCAN puts rutile above anatase, and hcp Co above bcc."], "caution": "Some of these results are doubtful; see the notes after them.", "structure": {"cell": {"a": 6.348}, "sites": [["Li", "1a", 0, 0, 0], ["Li", "3d", 0.5, 0, 0], ["Li", "4e", 0.227, 0.227, 0.227], ["Mg", "1b", 0.5, 0.5, 0.5], ["Mg", "3c", 0, 0.5, 0.5], ["Si", "4e", 0.7526, 0.7526, 0.7526]], "relaxed_in": "r²SCAN", "starting_structure": "a calculated one from the Materials Project"}, "values": {"host_band_gap_eV": 0.49, "stable_charges": [1, 0], "transition_levels": [{"charges": "+1/0", "above_valence_band_eV": 0.48, "below_conduction_band_eV": 0.02, "kind": "shallow donor"}]}, "ground_state": {"method": "r²SCAN", "program": "our DFT code", "energy_above_hull_meV_per_atom": 7, "magnetic_order": "none"}, "notes_on_the_results": {"notes": ["Charges from +1 to −1 were calculated, in a supercell of 64 atoms whose images lie 11.0 Å apart. There, at one mean-value k-point, away from Γ, VASP relaxed twelve defect structures with PBEsol, and then, with r²SCAN, the best at each charge that the defect held. A relaxation stops, often at its first step in the second functional, once it is predicted to gain under 4 meV more in the first or 8 meV in the second, and that gain is counted. One that runs out of steps may have up to 50 meV left. The size correction (after Kumagai and Oba) uses a static permittivity of 25, from our DFT code's perturbation theory with r²SCAN. That functional gives this crystal a direct gap of only 0.46 eV, so the permittivity is a rough one, from a coarse k-mesh that avoids the points of high symmetry. Of three sites it is on the one that is lowest at a charge of +1, by 0.11 and 0.30 eV in PBEsol. Its other charges were started only there, and on another site its levels may differ.", "VASP then ran HSE06 on two of the defect's structures and on the perfect cell, with the atoms held. Those are the states that were stable in r²SCAN or might become so, and the hybrid hasn't tested any other charge. The valence-band top is the perfect cell's highest level, moved by r²SCAN's step from its k-point to the true top, and the gap of 0.5 eV is HSE06's by our DFT code.", "As the Fermi level rises through the gap, the defect's charge goes from +1 to 0. (+1/0) is shallow: no deeper state of its electron was found, and a hydrogen-like model with a calculated band mass of 0.82 free-electron masses binds it by roughly 0.018 eV. No negative state was found to be stable in the gap.", "Counting from the valence-band top, the study from r²SCAN's energies, in the same gap, has (+1/0) shallow, about 0.018 eV from the conduction-band bottom by a hydrogen-like model.", "At a charge of +1, it has 4 Si at 2.74 Å, 6 Li at 2.80 to 3.17 Å and 4 Mg at 3.19 Å, where Li had 6 Li at 2.68 to 3.17 Å, 4 Si at 2.74 Å and 4 Mg at 3.17 Å.", "In HSE06 some of the charge is in a band at a charge of 0, so that state is left out.", "At a charge of −1 the extra electrons spread widely from each of the search's usual starting structures that settled in PBEsol, whose conduction band lies too low. So four distorted starting structures were relaxed again at a k-point where that band lies 0.63 eV higher. None gave a settled structure with those electrons localised in the gap. A DX centre isn't ruled out.", "These further numbers aren't settled. A state at a charge of 0 isn't counted, since some of the charge is in a band. If it is counted, then by HSE06's own states, at +1 and 0, (+1/0) lies 0.01 eV below the conduction-band bottom. The energy of so spread an electron depends on the cell. At its one k-point, the perfect crystal's lowest empty level lies 0.27 eV above the conduction-band bottom, and the electron gains up to 0.13 eV by exchange with itself.", "The remaining notes are on the crystal's structure and ground state.", "The crystal lies 7 meV per atom above another structure of this formula, one from our own calculations in space group P6_3mc.", "In r²SCAN, a gap as narrow as this crystal's is often half the real one, or less."], "on_the_method": {"known_error": "This sort of defect wasn't checked systematically, but donors' levels deeper than 0.1 eV were 0.3 eV from measured ones on average, and anion vacancies' 0.5 eV."}}, "run_times": {"this_property": ["Our DFT code, r²SCAN single point (16 atoms, 54 k-points): 8 s on 4 vCPUs (AMD EPYC).", "Our DFT code, HSE06 single point with band energies (16 atoms, 54 k-points, bands at 2 k-points): 37 s on 16 vCPUs (AMD EPYC).", "Our DFT code, r²SCAN single point with band energies (16 atoms, 5×5×5 k-mesh, bands at 4 k-points): 8 s on 4 vCPUs (AMD EPYC).", "Our DFT code, r²SCAN DFPT permittivity and Born charges with their ground state (16 atoms, 32 k-points): 2.0 min on 4 vCPUs (AMD EPYC).", "Our DFT code, r²SCAN DFPT Γ-point phonons with their ground state (16 atoms, 32 k-points): 2.8 min on 16 vCPUs (AMD EPYC).", "pydefect, finite-size charge corrections, 12 runs: 2 to 3 s each on 4 vCPUs (AMD EPYC), summing to 27 s.", "Its runs, timed or not, include those on the perfect crystal, and the semilocal search for the defect's structures."]}}